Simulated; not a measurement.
{"material": "amorphous SiO₂/largely crystalline HfO₂ with an oxide layer of 75% Ac and 25% Mg", "family": "dipole layers between amorphous silica and largely crystalline hafnia", "design": {"dopant": "Mg", "codopant": "Ac", "share": 75}, "added_cations_1e14_per_cm2": {"Ac": 5.44, "Mg": 1.81}, "method": "Learned potentials made this structure. NEP89 quenched the two films, and PET-MAD relaxed them, and then, with every mass set to 25 u, melted the middle of the stack at 5000 K, held it at 3200 K for 4.5 ps, cooled it to 1400 K in 9 ps and then to 100 K, and relaxed it. r²SCAN at 500 eV (PAW, Γ point, dipole correction) then relaxed it for up to 12 steps, towards 0.12 eV/Å. Atoms tagged 0 stayed where the potentials put them, and those tagged 2 moved as one body. The undoped stacks' and crystalline oxides' values were calculated beforehand in the DFT code, with the same PAW files. A threshold shift is the vacuum step of a blank, which is the same stack with a layer of HfO₂, less this stack's.", "check_against_measurements": "This method missed its check: for six elements, differences between mean shifts were 0.32 V off, where 0.25 was allowed and predicting no change gives 0.44. That supports a large change's direction, and not its size. The other quantities are unchecked. No measured shift was compared for Ac.", "limits": "There is no silicon channel, gate metal or fixed charge, and the layer was put at the interface by hand. The potentials have no explicit long-range electrostatics. PET-MAD's energies favour large dipoles more than r²SCAN's do, so it probably exaggerates differences between layers. The slab's free faces can set its gap. The melt's height is fixed by an assumed volume for each oxide, which the added thickness mostly repeats.", "note": "This is one small glass. Its step scatters from glass to glass by 0.6 to 1.2 V, depending on the layer, so only the mean of many is a prediction. A state's shares are as the DFT code divides it among the atoms, and another division would give other shares.", "zero_of_the_shifts": "The blank only adds HfO₂ to HfO₂, which should shift nothing, yet its vacuum step lies 0.26 ± 0.05 V from that of the stack with no layer, for an unknown cause. So the zero of these shifts is unsure by about that much, and those from the blank were mostly more negative than the measured ones.", "threshold_shift_of_all_cells_V": {"mean": -0.437, "standard_error": 0.076, "cells": 127, "mean_from_the_stack_with_no_layer": -0.168}, "r2SCAN": {"vacuum_step_hafnia_less_silica_eV": -0.906, "slab_gap_eV": 3.851, "highest_filled_state_shares": {"O": 0.94, "Si": 0.0, "Hf": 0.02, "Ac": 0.02, "Mg": 0.01}, "lowest_empty_state_shares": {"O": 0.44, "Si": 0.0, "Hf": 0.55, "Ac": 0.0, "Mg": 0.0}, "threshold_shift_V": 0.452, "largest_force_left_eV_per_angstrom": 0.093, "dopants": {"Ac": {"effective_coordination_number": 5.91, "oxygen_bond_angstrom": 2.593, "share_of_its_oxygens_on_Si": 0.39, "share_of_its_oxygens_on_Hf": 0.68}, "Mg": {"effective_coordination_number": 4.28, "oxygen_bond_angstrom": 1.994, "share_of_its_oxygens_on_Si": 0.71, "share_of_its_oxygens_on_Hf": 0.29}}, "Si_O_Si_bridges": 43, "oxygens_on_one_Si": 10, "O_O_bonds": 0}, "structure_from_the_learned_potentials": {"cell_angstrom": [10.5, 10.5, 30.0], "elements": "O O Si Si Si O O O Si O O Si O O Si O Si O Si Si O O O O O Si O Si O O O O Si O Si Si O O Si O O O O Si O O O O O O Si O O Si O O O O O O Si O Si O Si Si O O O Si Si O O O O O O O Hf O O Hf O Hf O Hf Hf O Hf O Hf Hf O O Hf O O O Hf O O O O O O Hf O O Hf O O Hf O O Hf O Hf O Hf O Hf Hf Hf O Hf O Hf O O O Hf O O O O O O O O O Hf O O Hf O O O O O Ac O Ac Mg O Ac Ac O O Ac Mg O O Ac", "tags": "1110001110011001101110100001111000000010001001111010111100111110101110002211112111212211122112112221222112211121111121111221221112121211221111121111111111111111111", "positions_angstrom": [[5.944, 10.44, 11.262], [9.469, 0.561, 10.961], [0.65, 6.353, 11.272], [5.177, 0.056, 7.094], [10.236, 8.836, 7.48], [8.065, 0.122, 8.793], [7.835, 2.399, 15.7], [1.758, 10.156, 10.649], [7.067, 3.1, 10.823], [1.141, 4.42, 7.874], [4.697, 5.555, 5.914], [0.314, 3.989, 13.18], [7.094, 3.078, 12.412], [2.021, 5.082, 5.509], [1.091, 3.98, 6.307], [1.093, 7.782, 11.834], [5.927, 9.993, 12.836], [6.965, 6.523, 7.057], [8.985, 9.889, 9.924], [4.927, 5.183, 9.698], [1.105, 6.224, 9.728], [5.476, 10.496, 8.657], [7.904, 6.704, 9.423], [4.266, 1.364, 6.695], [8.49, 2.088, 7.064], [3.159, 6.142, 6.039], [2.283, 10.496, 5.724], [5.292, 0.789, 10.054], [1.031, 5.015, 12.132], [0.946, 2.116, 10.25], [5.07, 6.676, 10.357], [9.384, 10.019, 6.684], [2.674, 8.983, 6.237], [4.204, 9.258, 6.815], [2.622, 1.268, 6.707], [8.585, 3.684, 6.721], [8.774, 4.814, 7.901], [2.877, 6.382, 7.627], [2.169, 1.027, 9.883], [6.706, 0.15, 6.488], [2.934, 7.616, 5.356], [1.292, 8.655, 7.069], [2.099, 9.665, 13.23], [8.154, 0.487, 7.215], [1.854, 2.555, 6.129], [8.326, 8.746, 10.896], [3.321, 4.821, 9.597], [2.71, 0.839, 15.321], [4.654, 0.361, 13.391], [9.471, 7.399, 7.287], [4.27, 0.581, 14.955], [7.084, 4.106, 6.13], [7.218, 6.515, 12.09], [9.923, 2.13, 10.876], [6.279, 2.056, 9.908], [5.578, 8.385, 12.778], [10.009, 3.853, 5.874], [5.543, 4.683, 8.277], [3.521, 8.355, 11.319], [9.556, 6.427, 11.417], [8.168, 7.107, 10.942], [4.404, 6.175, 12.918], [2.145, 9.029, 11.779], [2.164, 1.002, 8.267], [4.679, 7.346, 11.838], [2.068, 5.464, 8.69], [8.668, 3.028, 10.303], [3.737, 1.3, 10.298], [4.82, 9.718, 15.696], [8.352, 6.4, 7.92], [6.032, 5.204, 6.804], [10.206, 9.215, 9.061], [9.378, 3.457, 23.0], [1.872, 10.318, 22.381], [1.959, 9.08, 16.831], [10.046, 9.023, 20.477], [1.991, 1.884, 20.849], [9.405, 6.216, 16.543], [3.314, 8.718, 22.83], [7.405, 4.62, 17.45], [4.558, 1.152, 20.823], [1.922, 0.729, 17.25], [9.956, 8.802, 24.644], [5.92, 3.926, 21.718], [1.902, 1.723, 24.306], [3.083, 1.682, 22.643], [7.63, 6.669, 17.67], [5.006, 5.878, 21.713], [4.375, 1.791, 18.937], [4.132, 3.5, 22.796], [8.689, 1.539, 22.795], [0.587, 0.328, 20.808], [6.041, 2.063, 17.909], [6.813, 4.874, 23.54], [5.91, 0.086, 21.839], [10.282, 5.158, 21.139], [9.768, 7.152, 22.759], [7.215, 7.865, 24.571], [5.94, 6.738, 23.619], [5.036, 3.622, 19.898], [9.883, 10.293, 22.505], [1.507, 3.674, 22.506], [1.983, 8.77, 24.46], [6.84, 2.032, 21.932], [7.29, 9.335, 20.929], [0.629, 7.044, 24.22], [1.726, 6.934, 22.521], [8.95, 8.567, 17.391], [6.288, 7.48, 20.547], [2.605, 4.973, 20.249], [1.895, 5.149, 24.529], [6.118, 3.557, 16.225], [1.639, 6.389, 15.971], [0.034, 3.662, 18.727], [8.472, 9.307, 19.178], [8.625, 6.979, 19.633], [8.722, 5.362, 22.761], [10.12, 8.641, 14.901], [1.076, 3.722, 20.414], [1.241, 3.287, 14.27], [10.453, 7.037, 20.429], [3.026, 5.294, 22.82], [0.514, 3.506, 24.2], [2.692, 2.441, 18.043], [8.385, 8.661, 23.166], [9.898, 1.541, 24.488], [2.716, 8.715, 18.86], [8.289, 0.628, 18.593], [6.666, 8.414, 18.708], [7.382, 10.455, 23.164], [4.238, 5.291, 18.881], [9.919, 5.332, 24.541], [9.716, 1.8, 20.966], [5.399, 8.51, 22.382], [7.7, 4.479, 21.098], [1.215, 10.345, 19.0], [3.944, 6.885, 23.881], [4.31, 0.142, 23.068], [6.054, 6.049, 19.172], [7.455, 7.011, 22.143], [0.333, 7.816, 16.581], [3.197, 8.574, 20.798], [4.493, 4.655, 17.046], [0.69, 10.391, 24.094], [1.007, 7.378, 18.801], [7.233, 10.086, 13.794], [6.632, 7.257, 16.042], [0.261, 1.271, 16.394], [3.778, 10.434, 18.342], [7.126, 0.186, 16.29], [5.956, 4.378, 10.725], [4.093, 7.378, 15.621], [5.972, 4.94, 12.721], [10.126, 2.636, 12.432], [8.178, 2.998, 19.115], [8.299, 7.058, 14.278], [6.564, 4.651, 14.587], [9.566, 4.68, 13.983], [0.466, 0.457, 14.176], [8.048, 3.366, 14.034], [5.146, 1.855, 15.469], [3.794, 7.182, 18.156], [0.573, 4.274, 16.397]]}, "structure_after_r2SCAN": {"cell_angstrom": [10.5, 10.5, 30.0], "elements": "O O Si Si Si O O O Si O O Si O O Si O Si O Si Si O O O O O Si O Si O O O O Si O Si Si O O Si O O O O Si O O O O O O Si O O Si O O O O O O Si O Si O Si Si O O O Si Si O O O O O O O Hf O O Hf O Hf O Hf Hf O Hf O Hf Hf O O Hf O O O Hf O O O O O O Hf O O Hf O O Hf O O Hf O Hf O Hf O Hf Hf Hf O Hf O Hf O O O Hf O O O O O O O O O Hf O O Hf O O O O O Ac O Ac Mg O Ac Ac O O Ac Mg O O Ac", "tags": "1110001110011001101110100001111000000010001001111010111100111110101110002211112111212211122112112221222112211121111121111221221112121211221111121111111111111111111", "positions_angstrom": [[5.922, 10.371, 11.198], [9.506, 0.652, 10.918], [0.635, 6.464, 11.174], [5.177, 0.056, 7.094], [10.236, 8.836, 7.48], [8.065, 0.122, 8.793], [7.952, 2.831, 15.704], [1.747, 10.305, 10.782], [7.089, 3.164, 10.837], [1.141, 4.42, 7.874], [4.697, 5.555, 5.914], [0.427, 4.143, 13.067], [7.181, 3.216, 12.42], [2.021, 5.082, 5.509], [1.091, 3.98, 6.307], [1.037, 7.897, 11.769], [5.889, 10.055, 12.801], [6.965, 6.523, 7.057], [9.02, 9.946, 9.925], [4.918, 5.207, 9.686], [1.108, 6.335, 9.634], [5.476, 10.496, 8.657], [7.87, 6.78, 9.383], [4.266, 1.364, 6.695], [8.49, 2.088, 7.064], [3.159, 6.142, 6.039], [2.283, 10.496, 5.724], [5.302, 0.806, 10.046], [1.105, 5.127, 11.963], [0.964, 2.202, 10.176], [5.068, 6.727, 10.254], [9.384, 10.019, 6.684], [2.674, 8.983, 6.237], [4.204, 9.258, 6.815], [2.622, 1.268, 6.707], [8.585, 3.684, 6.721], [8.774, 4.814, 7.901], [2.877, 6.382, 7.627], [2.18, 1.093, 9.885], [6.706, 0.15, 6.488], [2.934, 7.616, 5.356], [1.292, 8.655, 7.069], [2.327, 9.568, 13.28], [8.154, 0.487, 7.215], [1.854, 2.555, 6.129], [8.372, 8.819, 10.901], [3.31, 4.821, 9.595], [2.881, 1.225, 15.209], [4.769, 0.638, 13.301], [9.471, 7.399, 7.287], [4.442, 0.968, 14.873], [7.084, 4.106, 6.13], [7.158, 6.701, 12.026], [9.948, 2.225, 10.83], [6.303, 2.069, 9.973], [5.351, 8.486, 12.821], [10.009, 3.853, 5.874], [5.543, 4.683, 8.277], [3.473, 8.365, 11.124], [9.537, 6.458, 11.315], [8.162, 7.188, 10.891], [4.349, 6.203, 12.76], [2.186, 9.061, 11.786], [2.164, 1.002, 8.267], [4.632, 7.401, 11.738], [2.068, 5.464, 8.69], [8.676, 3.092, 10.258], [3.756, 1.355, 10.261], [4.971, 10.141, 15.66], [8.352, 6.4, 7.92], [6.032, 5.204, 6.804], [10.206, 9.215, 9.061], [9.467, 4.019, 22.878], [1.961, 10.88, 22.26], [2.004, 9.565, 16.723], [10.194, 9.553, 20.411], [2.106, 2.441, 20.718], [9.452, 6.683, 16.383], [3.404, 9.28, 22.708], [7.488, 5.085, 17.361], [4.666, 1.707, 20.719], [2.012, 1.221, 17.123], [10.046, 9.363, 24.523], [6.004, 4.483, 21.594], [1.992, 2.285, 24.184], [3.173, 2.243, 22.522], [7.716, 7.142, 17.537], [5.108, 6.436, 21.595], [4.42, 2.321, 18.831], [4.221, 4.062, 22.674], [8.778, 2.1, 22.674], [0.697, 0.882, 20.682], [6.09, 2.511, 17.817], [6.902, 5.436, 23.419], [6.006, 0.613, 21.718], [10.373, 5.703, 21.039], [9.858, 7.713, 22.637], [7.304, 8.426, 24.45], [6.029, 7.3, 23.498], [5.129, 4.168, 19.774], [9.972, 10.855, 22.383], [1.596, 4.235, 22.385], [2.073, 9.331, 24.338], [6.954, 2.589, 21.767], [7.412, 9.872, 20.822], [0.718, 7.606, 24.098], [1.815, 7.495, 22.4], [9.058, 9.023, 17.309], [6.491, 7.963, 20.394], [2.678, 5.511, 20.102], [1.984, 5.71, 24.408], [6.225, 3.989, 16.147], [1.711, 6.824, 15.873], [0.098, 4.179, 18.618], [8.623, 9.795, 19.089], [8.693, 7.536, 19.618], [8.812, 5.923, 22.639], [10.188, 9.101, 14.808], [1.148, 4.269, 20.284], [1.424, 3.497, 14.113], [10.586, 7.576, 20.356], [3.115, 5.856, 22.699], [0.604, 4.068, 24.079], [2.762, 2.956, 17.88], [8.474, 9.223, 23.044], [9.988, 2.103, 24.366], [2.783, 9.217, 18.727], [8.416, 1.092, 18.466], [6.798, 8.944, 18.591], [7.471, 11.016, 23.042], [4.327, 5.816, 18.722], [10.008, 5.894, 24.419], [9.841, 2.367, 20.864], [5.488, 9.071, 22.261], [7.76, 5.09, 20.974], [1.248, 10.895, 18.865], [4.034, 7.446, 23.76], [4.4, 0.704, 22.946], [6.139, 6.577, 19.018], [7.556, 7.576, 22.079], [0.402, 8.243, 16.466], [3.182, 9.127, 20.694], [4.602, 5.149, 16.915], [0.78, 10.953, 23.972], [1.063, 7.896, 18.688], [7.24, 10.029, 13.687], [6.706, 7.695, 15.958], [0.405, 1.768, 16.201], [3.82, 10.956, 18.278], [7.265, 0.565, 16.221], [5.961, 4.424, 10.709], [4.047, 7.785, 15.452], [5.992, 5.092, 12.68], [10.212, 2.773, 12.356], [8.236, 3.464, 19.026], [8.285, 7.571, 14.157], [6.681, 5.014, 14.49], [9.729, 4.881, 13.887], [0.778, 0.766, 14.023], [8.143, 3.722, 13.999], [5.311, 2.267, 15.298], [3.852, 7.693, 18.039], [0.592, 4.62, 16.219]]}, "run_times": ["melt and quench of 2 cells with the learned potential PET-MAD, 64 runs (163 atoms): 2,132 to 4,833 s each on 4 vCPUs (AMD EPYC, Intel Xeon).", "r²SCAN relaxation, 127 runs (163 atoms): 269 to 2,180 s each on 16 vCPUs (AMD EPYC, Intel Xeon).", "HSE06 single point, 4 runs (163 atoms): 701 to 1,604 s each on 16 vCPUs (AMD EPYC, Intel Xeon)."]}